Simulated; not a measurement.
{"formula": "CaSnO3", "space_group": "Pnma", "property": "band gap under pressure", "method": {"name": "r²SCAN, from cells of slightly less and more volume with the shape and atoms relaxed, at 0 K", "program": "dft", "known_error": "In our tests of r²SCAN on nine mostly stiff crystals without moments, the gap's dE/d ln V was on average 1.0 eV from the measured one and its dE/dP 7 meV per GPa, though a soft crystal's error per GPa can be many times that."}, "notes": ["The slopes leave out spin–orbit coupling, which can change them.", "The remaining notes are on the crystal's structure and ground state.", "The gap in r²SCAN is typically 20 to 30% too narrow, by our tests."], "structure": {"cell": {"a": 5.684, "b": 7.894, "c": 5.513}, "sites": [["Ca", "4c", 0.0533, 0.25, 0.4859], ["Sn", "4a", 0, 0, 0], ["O", "4c", 0.4615, 0.25, 0.6034], ["O", "8d", 0.2012, 0.5542, 0.6978]], "relaxed_in": "r²SCAN", "starting_structure": "a measured one from the Crystallography Open Database"}, "values": {"gap_slope_with_pressure_meV_per_GPa": 59.2, "gap_slope_with_log_volume_eV": -9.84, "least_direct_gap_slope_with_log_volume_eV": -10.3, "hydrostatic_bulk_modulus_GPa": 166}, "measured": ["The measured bulk modulus is 162.6 GPa, at room temperature, by x-ray diffraction under pressure, on a single crystal (Kung et al., Physics and Chemistry of Minerals, 2001).", "Crystals usually soften as they warm, so a modulus that is measured at room temperature tends to lie below the true one at 0 K.", "Measured: bulk modulus 166 GPa (powder, ultrasonic interferometry).", "Measured: bulk modulus 163 GPa."], "ground_state": {"method": "r²SCAN", "program": "dft", "energy_above_hull_meV_per_atom": 0, "band_gap_eV": 3.25, "band_gap_with_spin_orbit_eV": 3.25, "magnetic_order": "none"}, "notes_on_the_results": {"notes": ["With 2% less and more volume (steps of 0.02 in ln V), and the shape and atoms relaxed, the pressure changes by +3.47 and −3.18 GPa, which is a bulk modulus of 166 GPa. Each 1% of volume changes a by 0.28%, b by 0.36% and c by 0.36%.", "The r²SCAN gap changes by +199 meV when squeezed and by −195 meV when stretched, so dE/d ln V is −9.84 eV and dE/dP is 59.2 meV per GPa.", "The least direct gap changes by +208 meV when squeezed and by −203 meV when stretched, so its dE/d ln V is −10.28 eV and its dE/dP is 61.8 meV per GPa."]}, "run_times": {"this_property": ["r²SCAN relaxation in a fixed cell, 6 runs (20 atoms, 150 k-points): from 16 s (2 steps) to 1.9 min (6 steps) on 16 vCPUs, summing to 5.1 min.", "r²SCAN single point with band energies, 3 runs (20 atoms, 36 k-points): from 6 s (bands at 48 k-points) to 11 s (bands at 61 k-points) on 16 vCPUs (AMD EPYC), summing to 26 s.", "Together these used 88 vCPU-minutes."]}}